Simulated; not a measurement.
{"formula": "TlNiAsBr6", "space_group": "P312", "property": "band gap", "method": {"name": "HSE06, without phonons or spin–orbit coupling, but for the values that name the coupling", "program": "dft", "known_error": "In our tests on 44 magnetic insulators of 3d metals, HSE06 missed the measured gap, mostly an edge of absorption, by 0.7 eV on average, and was usually too wide."}, "notes": ["Whether the gap is direct is judged in the zone of the magnetic cell, which is twice as large as the crystal's primitive cell and folds its bands.", "Excitations within a partly filled d shell can absorb light far below this gap.", "That is with the moments along c, and is only an estimate, since a magnet's band edges may be other states in the two methods.", "The remaining notes are on the crystal's structure and ground state.", "r²SCAN+U+rVV10 can choose the wrong magnetic order, or give one to a crystal that really has none."], "values": {"band_gap_eV": 2.84, "gap_type": "indirect", "least_direct_gap_eV": 3.03, "band_gap_with_spin_orbit_eV": 2.78, "sizes_of_the_largest_moments_within_atomic_spheres_μB": {"Ni": 1.65}}, "structure": {"cell": {"a": 6.71, "c": 7.187}, "sites": [["Tl", "1a", 0, 0, 0], ["Ni", "1d", "1/3", "2/3", 0.5], ["As", "1f", "2/3", "1/3", 0.5], ["Br", "6l", 0.0104, 0.3725, 0.7088]], "relaxed_in": "r²SCAN+U+rVV10 (U = 2.4 eV on Ni)", "starting_structure": "a calculated one from the Alexandria database"}, "ground_state": {"method": "r²SCAN+U+rVV10", "program": "dft", "energy_above_hull_meV_per_atom": 60, "band_gap_eV": 2.16, "band_gap_with_spin_orbit_eV": 2.09, "magnetic_order": "antiferromagnetic"}, "notes_on_the_results": {"notes": ["The gap with spin–orbit coupling is HSE06's, less the 0.06 eV that the coupling takes from the gap in r²SCAN+U+rVV10 on this structure."]}, "run_times": {"this_property": ["HSE06 single point with band energies (18 atoms, 18 k-points, bands at 5 k-points, spin-polarised): 2.4 min on 16 vCPUs (Intel Xeon)."]}}